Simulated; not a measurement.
{"formula": "SrPd9Ge2", "space_group": "I4_1/amd", "property": "plasma frequency and Fermi velocity", "method": {"name": "r²SCAN", "program": "The DFT code and BoltzTraP2 26.3.1", "known_error": "In our tests on 28 metals, its plasma frequencies missed the measured ones by 13% in the median and were mostly too high, most of all in the magnets Fe and FeSn, at 1.7 and 2.6 times the measured."}, "notes": ["BoltzTraP2 interpolated the bands from 943 irreducible k-points. The sums over the Fermi surface are at 300 K, without spin–orbit coupling. The plasma frequency is Drude's, unscreened. All electrons are taken to have one mean free path λ, which isn't calculated. Correlations that make electrons heavier are left out."], "values": {"plasma_frequency_eV": 3.1, "rms_fermi_velocity_1e5_m_per_s": 4.0, "resistivity_times_mean_free_path_1e-16_ohm_m2": 21.9, "lowest_plasma_frequency_eV": 3.02, "highest_plasma_frequency_eV": 3.26, "resistivity_times_mean_free_path_along_best_axis_1e-16_ohm_m2": 20.3, "resistivity_times_mean_free_path_along_worst_axis_1e-16_ohm_m2": 22.9}, "structure": {"origin_choice": 2, "cell": {"a": 10.904, "c": 6.751}, "sites": [["Sr", "4a", 0, 0.75, 0.125], ["Pd", "4b", 0, 0.25, 0.375], ["Pd", "32i", 0.1232, 0.051, 0.1859], ["Ge", "8d", 0, 0, 0.5]], "relaxed_in": "r²SCAN", "starting_structure": "a calculated one from the Alexandria database"}, "ground_state": {"method": "r²SCAN", "program": "dft", "energy_above_hull_meV_per_atom": 4, "magnetic_order": "none"}, "notes_on_the_results": {"notes": ["The plasma frequency is 3.02 eV in the ab plane and 3.26 along c, with a root mean square of 3.10. On their own k-mesh, these sums have 0.38 states per eV and atom at the Fermi level.", "The resistivity times λ is 22.9 × 10⁻¹⁶ Ω m² in the ab plane and 20.3 along c, with a harmonic mean of 21.9."]}, "run_times": {"this_property": ["r²SCAN single point with band energies, 10 runs (24 atoms, 108 k-points): from 27 s (bands at 29 k-points) to 3.5 min (bands at 320 k-points) on 16 vCPUs, summing to 14 min.", "BoltzTraP2, band interpolation and Boltzmann transport, 5 runs (24 atoms, 10 bands): from 3 s (29 irreducible k-points) to 8 s (943 irreducible k-points) on 4 vCPUs (AMD EPYC), summing to 24 s.", "Together these used 3.9 vCPU-hours."]}}